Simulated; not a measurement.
{"formula": "SnO2", "space_group": "P4_2/mnm", "property": "relaxed structure and ground state", "method": {"name": "PBE", "program": "dft", "in_general": "The crystal is relaxed with density functional theory in a plane-wave PAW code, using PBE, a GGA functional, with spin. DFT starts from a learned potential's guess (PET-MAD or PET-OMat) where that lies near the starting structure, and from the starting structure too where the guess goes far. A few collinear magnetic orders are tried wherever a moment survives, and the relaxation keeps the starting symmetry unless such an order lowers it. All this is at 0 K, for perfectly ordered crystals, without zero-point energy, spin–orbit coupling, a Hubbard U or long-range dispersion forces."}, "values": {"volume_Å3_per_atom": 12.58, "density_g_per_cm3": 6.63, "formation_energy_eV_per_atom": -1.612, "band_gap_eV": 0.68, "least_direct_gap_eV": 0.68, "magnetic_order": "none"}, "structure": {"cell": {"a": 4.828, "c": 3.238}, "sites": [["Sn", "2a", 0, 0, 0], ["O", "4f", 0.3066, 0.3066, 0]], "relaxed_in": "PBE", "starting_structure": "a measured one from the Crystallography Open Database", "before_relaxation": {"space_group": "P4_2/mnm", "cell": {"a": 4.737, "c": 3.186}, "sites": [["Sn", "2a", 0, 0, 0], ["O", "4f", 0.3056, 0.3056, 0]]}}, "measured": ["Measured at an unlisted temperature: a = 4.737 Å and c = 3.186 Å (Bolzan et al., Acta Crystallographica B, 1997; COD 2101853). The relaxed volume is 5.6% larger. In the measured cell, the relaxed fractional coordinates put every atom within 0.01 Å of its measured place."], "notes_on_the_results": {"notes": ["Relaxed SnO₂: space group P4_2/mnm, 6 atoms in the primitive cell, 12.58 Å³ per atom, 6.63 g/cm³", "Neighbours: Sn has 6 O at 2.09 Å [SnO₆ octahedron, angles 78 to 102°]. O has 3 Sn at 2.09 Å. The shortest Sn–Sn distance is 3.24 Å.", "Formation energy: −1.612 eV per atom, from grey Sn (space group Fd-3m) and O₂ molecules.", "Magnetism: no moments survive from a start with parallel spins.", "Band gap (PBE): 0.68 eV, direct, at Γ."]}, "run_times": {"this_calculation": ["PBE single point, 2 runs (6 atoms): 5 s (504 k-points) and 7 s (175 k-points, spin-polarised) on 4 vCPUs (Intel Xeon).", "PBE relaxation, 2 runs (6 atoms): 4 s (216 k-points, 2 steps) and 13 s (175 k-points, 6 steps) on 4 vCPUs (Intel Xeon).", "PBE single point with band energies, 2 runs (6 atoms, 300 k-points): 3 s (bands at 3 k-points) and 10 s (bands at 163 k-points) on 4 vCPUs (Intel Xeon).", "Together these used 2.8 vCPU-minutes."]}}